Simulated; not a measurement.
{"formula": "V6O5F19", "space_group": "P1", "property": "Bader charges", "method": {"name": "r²SCAN+U+rVV10 (U = 1 eV on V), with Bader's analysis of the density", "program": "our DFT code", "known_error": "In our tests on over 100 crystals, our DFT code's and VASP's mean charges of an element differed by 0.01 e in the median, and by about 0.3 e at most, in perchlorates, where our DFT code's match a calculation with all the electrons."}, "notes": ["Sites are numbered by element in the order of the structure's list, and are given only where an element's atoms differ by 0.05 e or more.", "A Bader charge is not an oxidation state: in a salt it's usually smaller, and in an alloy it also counts how the atoms share the space.", "Our own script averages the atoms' charges, and gives any maximum of the density on a bond between two like atoms of a non-metal or metalloid to those atoms.", "The remaining notes are on the crystal's structure and ground state.", "In our tests on five chlorides and bromides, the gap in r²SCAN with a U was up to 1.5 eV too narrow. We have tested no fluoride, whose gap may be several eV too narrow.", "r²SCAN+U+rVV10 can choose the wrong magnetic order, or give one to a crystal that really has none.", "A U can give moments to a compound with one d electron that really has none, as it does the metal SrVO₃, and VO₂, whose ions really pair."], "caution": "The crystal's structure or ground state is in some doubt; see the notes after the results.", "values": {"mean_charges_e": {"V": 2.49, "O": -0.78, "F": -0.58}, "charges_of_unlike_sites_e": {"V1": 2.5, "V2": 2.51, "V3": 2.5, "V4": 2.5, "V5": 2.43, "V6": 2.49, "F1": -0.55, "F2": -0.55, "F3": -0.55, "F4": -0.6, "F5": -0.65, "F6": -0.6, "F7": -0.67, "F8": -0.55, "F9": -0.55, "F10": -0.55, "F11": -0.55, "F12": -0.55, "F13": -0.55, "F14": -0.67, "F15": -0.62, "F16": -0.62, "F17": -0.55, "F18": -0.55, "F19": -0.55}, "mean_basin_volumes_Å3": {"V": 6.4, "O": 13.4, "F": 13.2}}, "structure": {"cell": {"a": 5.477, "b": 5.464, "c": 12.217, "alpha": 77.1, "beta": 89.86, "gamma": 88.96}, "sites": [["V", "1a", 0, 0, 0], ["V", "1a", 0.0299, 0.3085, 0.3331], ["V", "1a", 0.1571, 0.6742, 0.6663], ["V", "1a", 0.5028, 0.5509, 1.0001], ["V", "1a", 0.556, 0.8343, 0.3331], ["V", "1a", 0.6602, 0.2251, 0.6664], ["O", "1a", 0.2908, 0.7566, 1.0003], ["O", "1a", 0.3695, 0.4688, 0.6661], ["O", "1a", 0.7915, 0.7995, -0.0003], ["O", "1a", 0.8242, 0.1064, 0.3331], ["O", "1a", 0.8688, 0.4257, 0.6664], ["F", "1a", 0.0749, 0.6221, 0.8071], ["F", "1a", 0.0814, 0.292, 0.4748], ["F", "1a", 0.0833, 0.9566, 0.1405], ["F", "1a", 0.3226, 0.9464, 0.6666], ["F", "1a", 0.3278, 0.6027, 0.3331], ["F", "1a", 0.3371, 0.2788, 1.0001], ["F", "1a", 0.3067, 0.0958, 0.3335], ["F", "1a", 0.5765, 0.1296, 0.8067], ["F", "1a", 0.5826, 0.7961, 0.4771], ["F", "1a", 0.5875, 0.4619, 0.1407], ["F", "1a", 0.5766, 0.2684, 0.526], ["F", "1a", 0.5816, 0.9409, 0.1892], ["F", "1a", 0.5848, 0.6027, 0.8593], ["F", "1a", 0.8194, 0.5916, 0.3329], ["F", "1a", 0.8275, 0.945, 0.6669], ["F", "1a", 0.8327, 0.2801, -0.0004], ["F", "1a", 1.0734, 0.7644, 0.5256], ["F", "1a", 1.0818, 0.4327, 0.1914], ["F", "1a", 1.0839, 0.0959, 0.8598]], "relaxed_in": "r²SCAN+U+rVV10 (U = 1 eV on V)", "starting_structure": "a calculated one from the Materials Project"}, "ground_state": {"method": "r²SCAN+U+rVV10", "program": "our DFT code", "energy_above_hull_meV_per_atom": 15, "magnetic_order": "antiferromagnetic"}, "notes_on_the_results": {"notes": ["The remaining notes are on the crystal's structure and ground state.", "The crystal's relaxation moved far from the starting structure."]}, "run_times": {"this_property": ["Our DFT code, r²SCAN+U+rVV10 single point with Bader charges (60 atoms, 64 k-points, spin-polarised): 11 min on 16 vCPUs (AMD EPYC)."]}}